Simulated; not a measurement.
{"formula": "Ga2UBr8", "space_group": "C2/m", "property": "magnetic ground state among collinear orders", "method": {"name": "r²SCAN+rVV10", "program": "dft", "known_error": "On compounds of Ce, Yb and the actinides in our tests, it told rightly whether a magnet has a net moment or is an antiferromagnet in 29 of 41, and gave moments to 30 of 43 that have no magnetic order. Its competing phases and elements may have used any of our builds. Put on one zero, their energies agreed within 0.13 meV per atom in nine of ten, but about one magnetic run in fifty ended in another state."}, "notes": ["The moments are spins alone, and a site's is that within a sphere whose radius is about 0.4 of its atom's shortest bond.", "A label such as Br1 counts that element's sites, in the structure's order.", "The values with spin–orbit coupling rest on a further run, with no atom moved and the spins started along c. All the others leave it out. A small change in an actinide's spin doesn't show that the coupling matters little.", "A partly filled 5f shell has several states in r²SCAN, and a calculation can end in one that is up to 0.1 eV per atom above the lowest, with another gap and another ranking of the magnetic orders.", "The moments on uranium are the spins alone, without the orbital moment, which opposes the spin and is usually as large or larger. The real moments on uranium, and their order, may be quite different, or they may vanish.", "r²SCAN puts the filled 5f levels of uranium too high and the empty ones too low, so the real gap may be much wider than r²SCAN's, as it was by 1.5 to 2 eV in our tests of three dioxides.", "With spin–orbit coupling a gap in r²SCAN+rVV10 is usually too narrow, so it needn't be nearer the real one than the gap without."], "caution": "Some of these results are doubtful; see the notes after them.", "structure": {"cell": {"a": 12.72, "b": 8.252, "c": 9.121, "beta": 129.01}, "sites": [["Ga", "4i", 0.0899, 0, 0.6668], ["U", "2a", 0, 0, 0], ["Br", "4i", 0.2621, 0, 0.3014], ["Br", "4i", 0.3121, 0, 0.7864], ["Br", "8j", 0.0552, 0.2234, 0.8113]], "relaxed_in": "r²SCAN+rVV10", "starting_structure": "a calculated one from the Alexandria database"}, "values": {"magnetic_order": "ferromagnetic", "kind_of_order_is_decided_in_this_method": false, "net_moment_μB_per_formula_unit": 2.0, "magnetisation_T": 0.063, "site_moments_μB": {"U": 1.96, "Br1": -0.06}, "with_spin_orbit": {"sizes_of_spin_moments_μB": {"U": 1.84}, "net_spin_moment_μB_per_formula_unit": 1.9}, "without_it_on_the_same_k_points": {"sizes_of_spin_moments_μB": {"U": 1.96}, "net_spin_moment_μB_per_formula_unit": 2.0}, "list_of_orders": [{"order": "spins opposed in half of the U–U pairs at 7.58 Å and half at 8.22 Å", "energy_meV_per_magnetic_atom": -0.4}, {"order": "spins opposed in all of the U–U pairs at 7.58 Å and all at 8.22 Å", "energy_meV_per_magnetic_atom": -0.2}, {"order": "spins opposed in all of the U–U pairs at 7.58 Å and none at 8.22 Å", "energy_meV_per_magnetic_atom": -0.1}, {"order": "spins opposed in none of the U–U pairs at 7.58 Å and all at 8.22 Å", "energy_meV_per_magnetic_atom": -0.1}, {"order": "parallel spins", "energy_meV_per_magnetic_atom": 0}]}, "ground_state": {"method": "r²SCAN+rVV10", "program": "dft", "energy_above_hull_meV_per_atom": 44}, "notes_on_the_results": {"notes": ["By their coarse meshes of k-points, the list's energies can be several meV off.", "The crystal's relaxation moved far from the starting structure.", "The magnetic order is undecided, since the lowest states are too close to rank with confidence. One of them has opposed spins and no net moment, and the values are for another. The spins lie 7.6 Å or more apart and hardly couple, so they would be paramagnetic at all but the lowest temperatures.", "No state is clearly lower than this one, of those found from ten collinear starts. The list's distances and energies, per U, are from rougher runs with fewer k-points, on the structure relaxed from parallel spins. With the full k-points, and relaxed only where that promised a gain, the best other state lies 0.1 meV per U lower. That is so slight that parallel spins are shown by convention. In the rougher runs, an opposed order at −0.1 meV per U has a gap in r²SCAN+rVV10 that is 0.08 eV wider than parallel spins'. The list leaves out the state without moments, which lies at +1337."]}}